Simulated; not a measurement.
{"formula": "C16H17ClO2Sn", "space_group": "Cc", "property": "electric field gradients and quadrupole couplings", "method": {"name": "r²SCAN+rVV10", "program": "dft", "known_error": "In our tests on 74 crystals, 83 quadrupole couplings of various elements lay typically 10% from the measured ones, and within 25% four times in five, though small ones can be far off."}, "notes": ["The gradients are for atoms at rest. Vzz is the tensor's principal value of largest size. A coupling is the size of eQVzz/h, for the isotope's tabulated quadrupole moment Q (Stone, IAEA, INDC(NDS)-0833, 2021). A site's number counts its element's sites in the structure's order.", "Spin–orbit coupling is left out, which can move the gradients at and beside Sn. In our tests it moved some heavy elements' by next to nothing, and Bi's in Bi₂Se₃ by over half.", "Our tests had no ²H. Where water or a CH₃, NH₃ or NH₄ group turns, a measured coupling is an average, and can be far smaller.", "The remaining notes are on the crystal's structure and ground state.", "The gap in r²SCAN+rVV10 is typically 20 to 30% too narrow, by our tests."], "caution": "Some of these results are doubtful; see the notes after them.", "structure": {"cell": {"a": 11.899, "b": 12.24, "c": 10.725, "beta": 94.64}, "sites": [["Sn", "4a", 0.0041, 0.0581, -0.0009], ["H", "4a", -0.0244, 0.2138, 0.5441], ["H", "4a", 0.0021, 0.4353, 0.3574], ["H", "4a", 0.0522, 0.3429, 0.9168], ["H", "4a", 0.0894, 0.4825, 0.0835], ["H", "4a", 0.1446, 0.1052, 0.4553], ["H", "4a", 0.1617, 0.1489, 0.2262], ["H", "4a", 0.1602, 0.3043, 0.3731], ["H", "4a", 0.2012, 0.0213, 0.5781], ["H", "4a", 0.1988, 0.0375, 0.7989], ["H", "4a", 0.1992, 0.2973, 0.7762], ["H", "4a", 0.2601, 0.118, 0.9226], ["H", "4a", 0.2735, 0.4259, 0.6088], ["H", "4a", 0.3184, 0.0106, 0.3916], ["H", "4a", 0.3494, 0.0835, 0.6874], ["H", "4a", 0.3526, 0.2342, 0.536], ["H", "4a", 0.3419, 0.3109, 0.0988], ["H", "4a", 0.3849, 0.3884, 0.8012], ["C", "4a", 0.0062, 0.1948, 0.1218], ["C", "4a", 0.0031, 0.3683, 0.2915], ["C", "4a", 0.0926, 0.2071, 0.2169], ["C", "4a", 0.0916, 0.2938, 0.3009], ["C", "4a", 0.1326, 0.3843, 0.9279], ["C", "4a", 0.1628, 0.0205, 0.482], ["C", "4a", 0.1536, 0.4626, 0.0209], ["C", "4a", 0.2156, 0.3589, 0.8484], ["C", "4a", 0.239, 0.0343, 0.8939], ["C", "4a", 0.2576, 0.4851, 0.5342], ["C", "4a", 0.32, 0.4108, 0.862], ["C", "4a", 0.3418, 0.4893, 0.9553], ["C", "4a", 0.4175, 0.1424, 0.696], ["C", "4a", 0.4194, 0.228, 0.6111], ["C", "4a", 0.4277, 0.2839, 0.1264], ["C", "4a", 0.478, 0.3618, 0.2261], ["O", "4a", 0.0042, 0.0446, 0.6919], ["O", "4a", 0.4876, 0.3294, 0.3385], ["Cl", "4a", 0.42, 0.1447, 0.1745]], "relaxed_in": "r²SCAN+rVV10", "starting_structure": "a measured one from the Crystallography Open Database"}, "values": {"sites": {"Sn": {"Vzz_1e21_V_per_m2": 48.1, "asymmetry": 0.13}, "H1": {"Vzz_1e21_V_per_m2": 2.75, "asymmetry": 0.07, "isotope": "2H", "quadrupole_coupling_size_MHz": 0.19, "highest_NQR_line_MHz": 0.146}, "H2": {"Vzz_1e21_V_per_m2": 2.88, "asymmetry": 0.06, "isotope": "2H", "quadrupole_coupling_size_MHz": 0.199, "highest_NQR_line_MHz": 0.152}, "H3": {"Vzz_1e21_V_per_m2": 2.85, "asymmetry": 0.05, "isotope": "2H", "quadrupole_coupling_size_MHz": 0.197, "highest_NQR_line_MHz": 0.15}, "H4": {"Vzz_1e21_V_per_m2": 2.85, "asymmetry": 0.06, "isotope": "2H", "quadrupole_coupling_size_MHz": 0.197, "highest_NQR_line_MHz": 0.151}, "H5": {"Vzz_1e21_V_per_m2": 2.82, "asymmetry": 0.04, "isotope": "2H", "quadrupole_coupling_size_MHz": 0.195, "highest_NQR_line_MHz": 0.149}, "H6": {"Vzz_1e21_V_per_m2": 2.84, "asymmetry": 0.08, "isotope": "2H", "quadrupole_coupling_size_MHz": 0.196, "highest_NQR_line_MHz": 0.151}, "H7": {"Vzz_1e21_V_per_m2": 2.87, "asymmetry": 0.06, "isotope": "2H", "quadrupole_coupling_size_MHz": 0.198, "highest_NQR_line_MHz": 0.151}, "H8": {"Vzz_1e21_V_per_m2": 2.84, "asymmetry": 0.03, "isotope": "2H", "quadrupole_coupling_size_MHz": 0.196, "highest_NQR_line_MHz": 0.148}, "H9": {"Vzz_1e21_V_per_m2": 2.8, "asymmetry": 0.02, "isotope": "2H", "quadrupole_coupling_size_MHz": 0.193, "highest_NQR_line_MHz": 0.146}, "H10": {"Vzz_1e21_V_per_m2": 2.89, "asymmetry": 0.05, "isotope": "2H", "quadrupole_coupling_size_MHz": 0.2, "highest_NQR_line_MHz": 0.153}, "H11": {"Vzz_1e21_V_per_m2": 2.79, "asymmetry": 0.04, "isotope": "2H", "quadrupole_coupling_size_MHz": 0.193, "highest_NQR_line_MHz": 0.146}, "H12": {"Vzz_1e21_V_per_m2": 2.86, "asymmetry": 0.07, "isotope": "2H", "quadrupole_coupling_size_MHz": 0.198, "highest_NQR_line_MHz": 0.152}, "H13": {"Vzz_1e21_V_per_m2": 2.77, "asymmetry": 0.04, "isotope": "2H", "quadrupole_coupling_size_MHz": 0.192, "highest_NQR_line_MHz": 0.146}, "H14": {"Vzz_1e21_V_per_m2": 2.93, "asymmetry": 0.06, "isotope": "2H", "quadrupole_coupling_size_MHz": 0.202, "highest_NQR_line_MHz": 0.155}, "H15": {"Vzz_1e21_V_per_m2": 2.85, "asymmetry": 0.07, "isotope": "2H", "quadrupole_coupling_size_MHz": 0.197, "highest_NQR_line_MHz": 0.151}, "H16": {"Vzz_1e21_V_per_m2": 2.68, "asymmetry": 0.06, "isotope": "2H", "quadrupole_coupling_size_MHz": 0.185, "highest_NQR_line_MHz": 0.141}, "H17": {"Vzz_1e21_V_per_m2": 2.81, "asymmetry": 0.07, "isotope": "2H", "quadrupole_coupling_size_MHz": 0.194, "highest_NQR_line_MHz": 0.149}, "C1": {"Vzz_1e21_V_per_m2": 2.88, "asymmetry": 0.09}, "C2": {"Vzz_1e21_V_per_m2": 3.24, "asymmetry": 0.06}, "C3": {"Vzz_1e21_V_per_m2": 3.01, "asymmetry": 0.1}, "C4": {"Vzz_1e21_V_per_m2": 3.0, "asymmetry": 0.19}, "C5": {"Vzz_1e21_V_per_m2": 3.49, "asymmetry": 0.05}, "C6": {"Vzz_1e21_V_per_m2": 0.59, "asymmetry": 0.5}, "C7": {"Vzz_1e21_V_per_m2": 3.16, "asymmetry": 0.09}, "C8": {"Vzz_1e21_V_per_m2": 2.96, "asymmetry": 0.24}, "C9": {"Vzz_1e21_V_per_m2": 0.87, "asymmetry": 0.2}, "C10": {"Vzz_1e21_V_per_m2": 3.01, "asymmetry": 0.09}, "C11": {"Vzz_1e21_V_per_m2": 3.07, "asymmetry": 0.03}, "C12": {"Vzz_1e21_V_per_m2": 2.63, "asymmetry": 0.27}, "C13": {"Vzz_1e21_V_per_m2": 3.0, "asymmetry": 0.16}, "C14": {"Vzz_1e21_V_per_m2": 2.92, "asymmetry": 0.17}, "C15": {"Vzz_1e21_V_per_m2": 4.33, "asymmetry": 0.21}, "C16": {"Vzz_1e21_V_per_m2": 3.77, "asymmetry": 0.32}, "O1": {"Vzz_1e21_V_per_m2": -11.8, "asymmetry": 0.69, "isotope": "17O", "quadrupole_coupling_size_MHz": 7.31, "highest_NQR_line_MHz": 2.04}, "O2": {"Vzz_1e21_V_per_m2": -10.6, "asymmetry": 0.98, "isotope": "17O", "quadrupole_coupling_size_MHz": 6.54, "highest_NQR_line_MHz": 1.74}, "Cl": {"Vzz_1e21_V_per_m2": 36.7, "asymmetry": 0.01, "Vzz_axis": "towards a neighbouring C", "isotope": "35Cl", "quadrupole_coupling_size_MHz": 72.5, "highest_NQR_line_MHz": 36.2}}}, "ground_state": {"method": "r²SCAN+rVV10", "program": "dft", "energy_above_hull_meV_per_atom": 209, "magnetic_order": "none"}, "notes_on_the_results": {"notes": ["Among the atoms of Cl, Vzz lies along 2 different directions.", "By Löwdin's projections, Cl's p orbital along the axis of Vzz holds 1.27 electrons, and the two across it 1.96 each on average. These counts move charge from anions to cations, so they compare only between sites with like neighbours, and to about 0.03 electron. In our tests such counts followed large changes of a gradient, but not always those of about 10%.", "Where the asymmetry is near 1, Vzz's sign and axis say little.", "The remaining notes are on the crystal's structure and ground state.", "Its volume ends 8% smaller than in the measured structure from which it began. The calculation leaves out thermal and zero-point expansion."]}, "run_times": {"this_property": ["r²SCAN+rVV10 single point with electric field gradients (74 atoms, 63 k-points): 29 s on 16 vCPUs (AMD EPYC).", "r²SCAN+rVV10 single point (74 atoms, 63 k-points): 69 s on 16 vCPUs (AMD EPYC).", "Together these used 26 vCPU-minutes."]}}